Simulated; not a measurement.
{"formula": "BaPd4In2Sn", "space_group": "R-3m", "property": "plasma frequency and Fermi velocity", "method": {"name": "r²SCAN", "program": "The DFT code and BoltzTraP2 26.3.1", "known_error": "In our tests on 28 metals, its plasma frequencies missed the measured ones by 13% in the median and were mostly too high, most of all in the magnets Fe and FeSn, at 1.7 and 2.6 times the measured."}, "notes": ["BoltzTraP2 interpolated the bands from 1008 irreducible k-points. The sums over the Fermi surface are at 300 K, without spin–orbit coupling. The plasma frequency is Drude's, unscreened. All electrons are taken to have one mean free path λ, which isn't calculated. Correlations that make electrons heavier are left out."], "structure": {"cell": {"a": 4.579, "c": 29.153}, "sites": [["Ba", "3a", 0, 0, 0], ["Pd", "6c", 0, 0, 0.1387], ["Pd", "6c", 0, 0, 0.4095], ["In", "6c", 0, 0, 0.2404], ["Sn", "3b", 0, 0, 0.5]], "relaxed_in": "r²SCAN", "starting_structure": "a calculated one from the Alexandria database"}, "values": {"plasma_frequency_eV": 5.03, "rms_fermi_velocity_1e5_m_per_s": 6.56, "resistivity_times_mean_free_path_1e-16_ohm_m2": 13.8, "lowest_plasma_frequency_eV": 3.24, "highest_plasma_frequency_eV": 5.72, "resistivity_times_mean_free_path_along_best_axis_1e-16_ohm_m2": 10.7, "resistivity_times_mean_free_path_along_worst_axis_1e-16_ohm_m2": 33.1}, "ground_state": {"method": "r²SCAN", "program": "dft", "energy_above_hull_meV_per_atom": 117, "magnetic_order": "none"}, "notes_on_the_results": {"notes": ["The plasma frequency is 5.72 eV in the ab plane and 3.24 along c, with a root mean square of 5.03. On their own k-mesh, these sums have 0.50 states per eV and atom at the Fermi level.", "The resistivity times λ is 10.7 × 10⁻¹⁶ Ω m² in the ab plane and 33.1 along c, with a harmonic mean of 13.8."]}, "run_times": {"this_property": ["r²SCAN single point with band energies (8 atoms, 338 k-points, bands at 50 k-points): 12 s on 4 vCPUs (AMD EPYC).", "r²SCAN single point with band energies, 6 runs (8 atoms, 338 k-points): from 10 s (bands at 144 k-points) to 48 s (bands at 1,008 k-points) on 16 vCPUs, summing to 2.2 min.", "BoltzTraP2, band interpolation and Boltzmann transport, 4 runs (8 atoms, 6 bands): from 9 s (50 irreducible k-points) to 19 s (1,008 irreducible k-points) on 4 vCPUs (AMD EPYC), summing to 53 s.", "Together these used 40 vCPU-minutes."]}}